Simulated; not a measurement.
{"film": "amorphous In–Ga–Zn oxide (In:Ga:Zn = 5:1:3)", "defect": "one H in an oxygen vacancy", "method": "Plane-wave PAW DFT in VASP 6.6.1, with the potentials In_d, Ga_d_GW, Zn, O and H, at 450 eV, in a periodic amorphous cell of about 72 metal atoms, made self-consistent at the one k-point (¼, ¼, ¼). Each run begins with a rough one in PBEsol, which in a charged cell gives a BRMIX warning, as it starts from neutral atoms. Every run is a single point at a structure that r²SCAN relaxed in our DFT code, in a cell that a learned potential had quenched. A defect's structure is a minimum from a search about one site. It needn't be the lowest there, nor its charge the stable one. The cell has one defect for about 100 O, and a uniform background cancels any charge. Its O are matched to the perfect film's by the least movement, which also names any vacant site, and a distance from the defect is from the nearest of that site and its H. r²SCAN and LAK are meta-GGAs, and HSE06 is a screened hybrid. A shift is a core electron's binding energy, as XPS sees it, less its element's mean in the perfect cell. An initial-state shift has no hole, and is that of the depth of r²SCAN's 1s level, for the metals too. A shift with the hole comes from the cost in total energy of taking an electron from one atom's O 1s, In 3d, Ga 2p or Zn 2p shell and out of the cell, while the valence electrons relax, without spin, and the atoms and the other core electrons are held. That cost less the 1s level's depth is set against its mean over eight O, or two atoms of that metal, drawn at random from the perfect cell, and the difference is added to the initial-state shift. A defect's cell is aligned with the perfect one on the levels of the half of the atoms that lie furthest from the defect. The atoms described are any hydroxyl's O, the nearest metal to any H on metal and, where electrons are trapped, the nearby metal or pair of metals whose spheres gain most s electrons in r²SCAN. Beside an H, those must also match the metals that hold the electrons in our DFT code. If that leaves no O or no metal, the most changed one is added, which is that within 4 Å whose 1s level the defect moves most, up or down. In, Ga and Zn count as bonded to O within 2.65, 2.35 and 2.5 Å, and to H within 2.45, 2.2 and 2.25, and H to O within 1.3.", "film's_making": "The film is modelled by 6 cubic, periodic and stoichiometric cells of 168 atoms, with no surface and no hydrogen of their own. A learned potential cooled each from a melt, at 10 K/ps from 1,900 to 700 K, at no pressure. 2 more of this film's cells were dropped for beginning to crystallise. r²SCAN relaxed the cells to zero pressure, though a cube keeps a shear stress of about 1 GPa, and aged them: it put a vacancy (neutral, and +2) or a proton at each O, or a hydride beside each metal atom, relaxed, undid that and relaxed again, and kept any form that was over 0.04 eV lower with no O–O or metal–metal bond. A wider search can still find lower ones. A sputtered or ALD film isn't made so, and its structure may differ.", "known_errors": "An initial-state shift can have the wrong sign beside a defect: in our first 450 or so defects, r²SCAN's hole added 0.4 to 1.0 eV at a hydroxyl, and took 0.3 to 1.0 eV from a metal with trapped electrons, 0.2 ± 0.1 from a hydride's metal and 0.1 ± 0.2 from an O beside a vacancy. Beside a charged defect that was alone, with no free carriers, the shifts would be roughly 0.2 eV higher for each positive charge and lower for each negative one, which can be 100% of them, and that isn't added. The few drawn atoms leave the zero of the shifts with a hole unsure by about 0.04 eV, or 8% of a shift of 0.5 eV. In five defects' cells, a cutoff of 600 eV or four k-points moved r²SCAN's shifts by at most 0.01 eV, or 2% of their mean size. Between gases, such shifts were within about 5% of those of PySCF with all electrons, though each metal had only two or three gases. No larger cell was tried, and no second code has repeated a film.", "lab_check": "Against hydroxyls' measured O 1s shifts in eight crystalline hydroxides and oxyhydroxides, r²SCAN's were 14% (0.16 eV) off on average, mostly too small, which passes our bar of 25%. LAK's and HSE06's were 12% off. In amorphous InGaZnO₄, ZnGa₂O₄ and ZnAl₂O₄, seven separations of O 1s from a metal's line, less the same in that metal's own oxide, were 92% (0.23 eV) off in r²SCAN, which misses that bar, though the sources themselves scatter by 0.1 to 0.3 eV. The shifts of metal–metal bonds in GaSe and InSe had the right sign and were 33% too small, but are too few for a test. No shift at a vacancy or a hydride was checked.", "series": "XPS shifts: single H atoms in oxygen vacancies in amorphous In–Ga–Zn oxide (In:Ga:Zn = 5:1:3)", "cell": {"name": "cell 2, site 151", "atoms_with_no_defect": "In40 Ga8 Zn24 O96", "side_Å": 12.97, "film's_density_g/cm³": 6.31}, "charge": "+1", "hydrogen_is": "H on metal", "metals_about_the_vacant_site_in_the_perfect_film": "GaZn2", "atoms_within_4_Å_of_the_defect_or_described_below,_by_their_numbers_in_this_cell,_xyz_in_Å": "the vacant site: -0.38 0.01 0.09; H 167: 0.00 0.00 0.00; Ga 43: 0.30 -1.60 -0.56; Zn 64: 0.70 1.58 -0.38; Zn 67: -1.73 0.21 1.89; O 83: -1.28 -2.23 -1.24; O 162: 1.10 -2.34 0.98; O 81: -2.37 1.20 -1.44; O 93: 1.61 -1.70 -1.82; In 8: -2.84 -0.81 -1.39; O 104: 2.15 1.22 -1.72; O 101: -1.22 -1.42 2.61; O 122: 1.37 2.41 1.20; Ga 42: 2.30 -1.14 1.87; O 136: -0.02 2.90 -1.60; Ga 44: 1.69 -0.22 -2.88; O 157: 1.45 -0.04 3.09; O 109: -3.16 1.34 1.60; O 153: 0.05 0.33 -3.42; O 73: 3.44 -0.35 0.63; Zn 51: 0.35 2.17 2.78; O 133: -3.78 -1.43 0.65; O 145: -1.19 1.27 3.55; In 29: -1.26 1.98 -3.11; In 36: -3.42 2.56 -0.14; Zn 49: -0.11 -3.13 2.51", "atoms": [{"line": "O 1s of atom 101", "is": "the most changed O within 4 Å", "neighbours_(and_how_many_O_each_metal_has)": "Zn at 1.86 Å (3 O), Zn at 2.03 Å (5 O), In at 2.18 Å (6 O), In at 2.22 Å (6 O)", "from_the_defect_Å": 3.01, "in_the_perfect_film": "Zn at 1.96 Å (4 O), Zn at 2.02 Å (5 O), In at 2.13 Å (6 O), In at 2.16 Å (6 O)", "moved_from_there_Å": 0.08, "initial-state_shift_in_r²SCAN_eV": 0.3, "of_which_the_change_from_the_perfect_film_eV": 0.46, "shift_with_the_hole_eV": {"r²SCAN": 0.29, "LAK": 0.3, "HSE06": 0.28}}, {"line": "Ga 2p of atom 43", "is": "the nearest metal to an H on metal", "neighbours": "O at 1.82, 1.83 and 1.89 Å; H at 1.72 Å; nearest metal Ga at 3.03 Å", "from_the_defect_Å": 1.72, "in_the_perfect_film": "O at 1.83, 1.85, 1.86 and 1.90 Å; nearest metal Ga at 3.08 Å", "moved_from_there_Å": 0.11, "initial-state_shift_in_r²SCAN_eV": 0.9, "of_which_the_change_from_the_perfect_film_eV": 0.59, "shift_with_the_hole_eV": {"r²SCAN": 0.69, "LAK": 0.72, "HSE06": 0.76}}], "other_atoms_within_4_Å": {"columns": "the atom (and its neighbours), its distance from the defect in Å, its initial-state shift in r²SCAN, and the change in that from the perfect film, in eV", "rows": ["Zn 64 (3 O and 1 H, was 4 O) 1.77 0.80 0.93", "Zn 67 (3 O, was 4 O) 2.26 1.26 1.03", "O 83 (In2Ga) 2.76 0.60 0.18", "O 162 (InGa2Zn) 2.77 1.20 0.12", "O 81 (In3) 2.77 0.05 0.20", "O 93 (Ga2Zn) 2.96 0.18 0.11", "In 8 (5 O) 2.98 0.53 -0.02", "O 104 (GaZn3) 3.01 0.71 0.14", "O 122 (GaZn2) 3.02 0.19 0.20", "Ga 42 (4 O) 3.18 0.62 0.02", "O 136 (In2Zn2) 3.31 0.08 0.08", "Ga 44 (4 O) 3.35 -0.14 0.05", "O 157 (InGaZn2) 3.41 0.47 0.06", "O 109 (In3Zn) 3.43 0.10 0.31", "O 153 (In2Ga) 3.44 -0.53 0.04", "O 73 (Ga2Zn2) 3.51 0.75 0.01", "Zn 51 (4 O) 3.53 0.69 0.13", "O 133 (In4) 3.73 0.29 0.08", "O 145 (In2Zn2) 3.77 0.47 0.20", "In 29 (6 O, was 5 O) 3.86 -0.30 0.08", "In 36 (6 O) 3.97 -0.32 0.03", "Zn 49 (5 O) 3.97 0.07 0.12"]}, "initial-state_shifts_in_r²SCAN_of_the_cell's_95_O": {"mean_change_from_the_perfect_film_of_the_14_within_4_Å_eV": 0.16, "greatest_eV": {"here": 1.2, "at_the_same_sites_in_the_perfect_film": 1.08}, "number_over_+0.8_eV": {"here": 2, "at_the_same_sites_in_the_perfect_film": 2}}, "rough_addition_to_the_shifts_beside_the_defect_if_it_were_alone,_with_no_background_or_free_carriers,_as_a_point_charge_in_the_film's_calculated_static_permittivity_eV": 0.18, "mean_seconds_for_one_hole_on_16_vCPUs,_with_the_last_two_starting_from_r²SCAN's_orbitals": {"the start in PBEsol": 241, "r²SCAN": 438, "LAK": 512, "HSE06": 2838}, "run_times": ["r²SCAN ground state, with core levels and field gradients, in VASP, 2 runs (168 atoms): 593 to 676 s each on 16 vCPUs (AMD EPYC, Intel Xeon).", "single points with a core hole in r²SCAN, then LAK, then HSE06, in VASP, 2 runs (168 atoms): 3,547 to 4,516 s each on 16 vCPUs (AMD EPYC, Intel Xeon).", "LAK ground state, with core levels and field gradients, in VASP (168 atoms): 601 s on 16 vCPUs (Intel Xeon).", "HSE06 ground state, with core levels and field gradients, in VASP (168 atoms): 3,804 s on 16 vCPUs (AMD EPYC)."]}